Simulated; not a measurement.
{"formula": "Mg2SiO4", "space_group": "Fddd", "property": "orbital make-up of the electronic states", "method": {"name": "r²SCAN, with Löwdin's projections of the states", "program": "our DFT code", "known_error": "In our tests on 61 crystals, our DFT code and VASP agreed within 0.05 eV on a centre and 1 point on a share nine times in ten, but another choice of orbitals often changes a share by 10 to 60% of itself, and typically moves a centre by 0.1 eV, or by 0.3 for an early metal's d and 0.7 for a metal's p."}, "notes": ["Our DFT code projects the states on free atoms' orbitals, made orthogonal by Löwdin's method, and our own script averages over energy, so counts and shares are approximate.", "A shell's centre is the mean energy of the middle 80% of its filled states, over all its element's atoms, and its marks are the means around their 10% and 90% points. Its count includes its share of the bonds, so a formally empty shell has one too.", "What a shell has below the lowest energy that is counted, as in the 2s bands of N, O and F, is left out, so its count can be short.", "Energies are from the valence-band top, and states are counted down to −12 eV. A shell may have gaps between its marks, so its centre is a mean and needn't be a level. Weight in a distant band can pull a mark far out, and the centre too.", "The shares of the highest filled and the lowest empty state are means over any states that are degenerate with them. Those within 0.3 eV can differ, since a flatter band nearby can outweigh that state.", "The remaining notes are on the crystal's structure and ground state.", "The gap in r²SCAN is typically 20 to 30% too narrow, by our tests."], "caution": "Some of these results are doubtful; see the notes after them.", "values": {"filled_shells": {"Si 3p": {"electrons_per_atom": 0.9, "centre_eV": -3.9, "lower_mark_eV": -4.7, "upper_mark_eV": -2.3}, "O 2p": {"electrons_per_atom": 5.3, "centre_eV": -2.31, "lower_mark_eV": -4.8, "upper_mark_eV": -0.5}}, "shares_within_0.3_eV_of_the_valence_band_top_percent": {"O 2p": 98, "the rest": 2}, "shares_within_0.3_eV_of_the_conduction_band_bottom_percent": {"O 2p": 3, "the rest": 97}, "shares_of_the_highest_filled_state_percent": {"O 2p": 99, "the rest": 1}, "shares_of_the_lowest_empty_state_percent": {"the rest": 100}}, "structure": {"origin_choice": 2, "cell": {"a": 5.826, "b": 9.288, "c": 10.772}, "sites": [["Mg", "16f", 0.125, 0.4319, 0.125], ["Si", "8a", 0.125, 0.125, 0.125], ["O", "32h", 0.0335, 0.2622, 0.4532]], "relaxed_in": "r²SCAN", "starting_structure": "a calculated one from the Alexandria database"}, "ground_state": {"method": "r²SCAN", "program": "our DFT code", "energy_above_hull_meV_per_atom": 96, "magnetic_order": "none"}, "notes_on_the_results": {"notes": ["The rest of the states lies in shells that aren't named, such as most elements' outer s, or in no orbital, as between the atoms. At the conduction-band bottom it is so large that the named shells are a poor description. Most metals' empty p shells aren't projected on, so their neighbours' counts and shares take in part of that weight.", "The remaining notes are on the crystal's structure and ground state.", "The crystal lies 96 meV per atom above another structure of this formula, a measured one (COD 9014297) in space group Pnma."]}, "run_times": {"this_property": ["Our DFT code, r²SCAN single point with density of states (14 atoms, 6×6×6 k-mesh, 13×13×13 k-mesh for the density of states): 15 s on 16 vCPUs (AMD EPYC)."]}}